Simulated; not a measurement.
{"fragment": "CH3NC(CH2)NCH2", "formula": "C4H7N2", "face": "Ru(10-11)", "about": "Part of a network of reactions for the thermal atomic layer deposition of Ru on itself. The slab was cut from the crystal at rev-vdW-DF2's lattice (a = 2.711, c = 4.276 Å), and is 6.5 Å thick, with its lowest 50% of atoms held. In rev-vdW-DF2 its surface energy is 10% above that of the lowest face that was tried, (0001). In rev-vdW-DF2's tests of this slab with Cl, CO and an adatom, a finer k-mesh than the energies' moved an energy of adsorption by up to 0.02 eV (1.0%), a wider cell (where the site was the same) by 0.008 eV (0.4%), and more held layers by 0.09 eV (4.8%), where the percentages are of those energies' mean size.", "method": "Plane-wave PAW DFT. rev-vdW-DF2 made the structures and vibrations, from starts that learned potentials proposed, and r²SCAN+rVV10, optB88-vdW and RPBE are single points on those structures. optB88-vdW is close kin to rev-vdW-DF2, so their agreement shows little, and RPBE has no dispersion, so it binds large fragments too weakly. A star marks what is adsorbed. Each fragment is alone in its cell on a clean face, where a film that grows is crowded and rough. Energies are electronic, with no zero-point energy unless they say so. The slab is Ru56, with its lowest 28 atoms held, in a cell of 0.93 nm² by 25 Å, with a dipole correction. Its k-mesh is 2×2 shifted for structures and 3×3 for energies, which are extrapolated from a Gaussian smearing of 0.2 eV. Each energy had a search for lower electronic states. rev-vdW-DF2's also tested for a magnet, and the other methods have spin only where it found one. Free molecules and solids were relaxed in rev-vdW-DF2 too, in cells and meshes of their own, and each method has one cutoff for them and the slab. Atoms count as bonded within 1.22 times the sum of their covalent radii plus 0.1 Å, and hollows of different stacking aren't told apart. Wavenumbers are with the slab held still, so by the reduced mass the stretch of a bond to one of its atoms is too low, by up to about half where that atom is much the lighter.", "search": "The learned potential PET-MAD relaxed 112 starts, which were made by docking it at random sites. It then tried 96 changes to the lowest. Another learned potential relaxed 144 more starts. DFT relaxed 5 of the proposed structures.", "known_errors": ["Against 9 binding energies of H, O and small molecules on Ru, Rh and Ir, derived from measurements, the mean absolute error was 0.33 eV (29% of the mean size) in rev-vdW-DF2, 0.49 (43%) in r²SCAN+rVV10, 0.33 (29%) in optB88-vdW and 0.29 (25%) in RPBE. In rev-vdW-DF2, all of them were too strong. RPBE's error is mostly that of NH₃ and two alkanes, which it binds too weakly or not at all. In rev-vdW-DF2, 7 differences between them of over 0.2 eV (0.61 on average) were 25% off, and 100% had the right sign. So rev-vdW-DF2 missed our pass mark (0.2 eV and 25%, with differences under 50% off and 85% right in sign). Trends between faces are barely tested. No measured case had a halogen, a precursor or a large ligand, or was on Mo or a compound.", "A random 75 early fragments were searched again, about three times as hard and from another seed. In rev-vdW-DF2 that found a state over 0.1 eV lower (3% of a mean formation energy) in 6 of them, by at most 0.8 eV. The larger ones among them had had about 50 to 65 starts on PET-MAD, where later ones have 112."], "first_starts_that_became_something_else_on_PET-MAD": {"cyclo[C(NCH3)CH2N(CH2)]*": 2, "CH3NC(CH2)NCH* + H*": 1, "CH3NC(CH)NCH2* + H*": 1}, "formation_energy_eV": {"reaction": "4 CH4(g) + 2 NH3(g) → CH3NC(CH2)NCH2* + 7.5 H2(g)", "rev-vdW-DF2": 2.95, "r²SCAN+rVV10": 3.41, "optB88-vdW": 2.98, "RPBE": 5.51, "range": "2.56 eV, 69% of their mean size (0.46 eV without RPBE)", "signs": "agree"}, "in_rev-vdW-DF2": {"bonded": "C to 1 Ru (×3); N to 2 Ru (×2)", "bonds_to_the_slab_Å": {"C1–Ru(s)": [2.17], "N4–Ru(s)": [2.1, 2.26], "C5–Ru(s)": [2.25], "C6–Ru(s)": [2.18], "N9–Ru(s)": [2.05, 2.19]}, "own_bonds_Å": {"C1–N4": 1.45, "N4–C5": 1.41, "C5–C6": 1.45, "C5–N9": 1.45, "N9–C10": 1.47}, "bader_charge_e": -0.9, "bader_charges_e": {"C1": 0.14, "N4": -1.01, "C5": 0.59, "C6": -0.15, "N9": -0.97, "C10": 0.31}, "work_function_eV": {"clean": 5.2, "with_it": 4.29}, "d_band_centre_of_the_bonded_atoms_when_clean_eV": -1.38, "largest_move_of_a_slab_atom_Å": 0.18, "wavenumbers_cm-1": "121 137 155 217 242 248 306 331 394 407 460 531 554 583 598 644 762 879 895 953 1022 1060 1083 1119 1129 1195 1252 1378 1388 1408 1420 1425 2903 2909 2964 2980 2984 3017 3069", "poses_and_their_eV_above_it_on_the_structures_mesh": [["C to 1 Ru (×3); N to 2 Ru (×2)", 0.0], ["C to 2 Ru (×2); N to 1 Ru; C to 1 Ru; N to 2 Ru", 0.04], ["C to 1 Ru (×3); N to 2 Ru (×2)", 0.07], ["C to 1 Ru (×2); N to 1 Ru; C to 2 Ru; N to 2 Ru", 0.18], ["C to 1 Ru; N to 2 Ru (×2)", 0.29]], "structure_Å": "C1 0.00 0.00 1.93; H2 -0.73 0.69 2.38; H3 0.89 -0.11 2.57; N4 -0.54 -1.29 1.57; C5 -1.90 -1.65 1.67; C6 -2.99 -0.80 2.11; H7 -3.75 -1.31 2.72; H8 -2.71 0.19 2.50; N9 -2.21 -3.05 1.47; C10 -2.01 -3.84 2.69; H11 -0.98 -3.73 3.06; H12 -2.20 -4.90 2.46; H13 -2.72 -3.52 3.48; Ru(s) 0.93 0.62 0.08; Ru(s) -1.29 -0.78 -0.32; Ru(s) 0.91 -2.14 0.07; Ru(s) -3.95 -0.68 0.17; Ru(s) -1.32 -3.50 -0.33; Ru(s) -3.90 -3.45 0.15"}, "run_times": ["a search for a fragment's poses with the learned potential PET-MAD (69 atoms): 722 s on 16 vCPUs (Intel Xeon).", "relaxations with a learned potential, and not DFT (69 atoms): 19 s on one shared H100.", "rev-vdW-DF2 relaxation of a slab, 6 runs (56 to 69 atoms): 27 to 129 s each on 16 vCPUs (AMD EPYC).", "rev-vdW-DF2 single point on a slab, with a search for lower electronic states, 4 runs (56 to 69 atoms): 19 to 1,265 s each on 16 vCPUs (AMD EPYC, Intel Xeon).", "r²SCAN+rVV10 single point on a slab, with a search for lower electronic states, 2 runs (56 to 69 atoms): 107 to 162 s each on 16 vCPUs (AMD EPYC).", "optB88-vdW single point on a slab, with a search for lower electronic states, 2 runs (56 to 69 atoms): 68 to 124 s each on 16 vCPUs (Intel Xeon).", "RPBE single point on a slab, with a search for lower electronic states, 2 runs (56 to 69 atoms): 29 to 83 s each on 16 vCPUs (AMD EPYC, Intel Xeon).", "rev-vdW-DF2 force constants of an adsorbate by finite differences in the DFT code, 3 runs (69 atoms): 379 to 599 s each on 16 vCPUs (AMD EPYC, Intel Xeon)."]}